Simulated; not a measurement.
{"fragment": "Br", "formula": "Br", "face": "ScSi(010)", "about": "Part of a network of reactions for the thermal atomic layer deposition of ScSi on itself. The slab was cut from the crystal at rev-vdW-DF2's lattice (a = 3.975, b = 9.870, c = 3.658 Å), and is 7.6 Å thick, with its lowest 50% of atoms held and Sc and Si outermost. In rev-vdW-DF2 it had the lowest surface energy of 26 endings of 9 low-index faces that aren't polar, each in its smallest cell, at chemical potentials midway between those of the film's equilibria with its two neighbouring solids. In rev-vdW-DF2's tests of this slab with Cl, CO and an adatom, a finer k-mesh than the energies' moved an energy of adsorption by up to 0.01 eV (0.6%), a wider cell (where the site was the same) by 0.007 eV (0.3%), and more held layers by 0.02 eV (1.1%), where the percentages are of those energies' mean size. Its low work function can bring the program's warning of density in the vacuum, but 7.5 Å more vacuum moved the energies of HN(CH₃)₂, CH₃ and Br by at most 0.001 eV (0.1% of their binding).", "method": "Plane-wave PAW DFT. rev-vdW-DF2 made the structures and vibrations, from starts that learned potentials proposed, and r²SCAN+rVV10, optB88-vdW and RPBE are single points on those structures. optB88-vdW is close kin to rev-vdW-DF2, so their agreement shows little, and RPBE has no dispersion, so it binds large fragments too weakly. A star marks what is adsorbed. Each fragment is alone in its cell on a clean face, where a film that grows is crowded and rough. Energies are electronic, with no zero-point energy unless they say so. The slab is Sc32Si32, with its lowest 32 atoms held, in a cell of 1.16 nm² by 22.5 Å, with a dipole correction. Its k-mesh is 2×2 shifted for structures and 3×3 for energies, which are extrapolated from a Gaussian smearing of 0.2 eV. Each energy had a search for lower electronic states. rev-vdW-DF2's also tested for a magnet, and the other methods have spin only where it found one. Free molecules and solids were relaxed in rev-vdW-DF2 too, in cells and meshes of their own, and each method has one cutoff for them and the slab. Atoms count as bonded within 1.22 times the sum of their covalent radii plus 0.1 Å, and hollows of different stacking aren't told apart. Wavenumbers are with the slab held still, so by the reduced mass the stretch of a bond to one of its atoms is too low, by up to about half where that atom is much the lighter.", "search": "The learned potential PET-MAD relaxed 32 starts, which were made by docking it at random sites. Another learned potential relaxed 48 more starts. DFT relaxed 3 of the proposed structures.", "known_errors": ["Against 9 binding energies of H, O and small molecules on Ru, Rh and Ir, derived from measurements, the mean absolute error was 0.33 eV (29% of the mean size) in rev-vdW-DF2, 0.49 (43%) in r²SCAN+rVV10, 0.33 (29%) in optB88-vdW and 0.29 (25%) in RPBE. In rev-vdW-DF2, all of them were too strong. RPBE's error is mostly that of NH₃ and two alkanes, which it binds too weakly or not at all. In rev-vdW-DF2, 7 differences between them of over 0.2 eV (0.61 on average) were 25% off, and 100% had the right sign. So rev-vdW-DF2 missed our pass mark (0.2 eV and 25%, with differences under 50% off and 85% right in sign). Trends between faces are barely tested. No measured case had a halogen, a precursor or a large ligand, or was on Mo or a compound.", "A random 75 early fragments were searched again, about three times as hard and from another seed. In rev-vdW-DF2 that found a state over 0.1 eV lower (3% of a mean formation energy) in 6 of them, by at most 0.8 eV. The larger ones among them had had about 50 to 65 starts on PET-MAD, where later ones have 112."], "adsorption_energy_eV": {"reaction": "Br(g) → Br*", "unpaired_electrons_in_the_gas": 1, "rev-vdW-DF2": -4.36, "r²SCAN+rVV10": -4.53, "optB88-vdW": -4.42, "RPBE": -3.98, "range": "0.55 eV, 13% of their mean size (0.17 eV without RPBE)", "signs": "agree"}, "formation_energy_eV": {"reaction": "HBr(g) → Br* + 0.5 H2(g)", "rev-vdW-DF2": -2.68, "r²SCAN+rVV10": -2.84, "optB88-vdW": -2.79, "RPBE": -2.38, "range": "0.46 eV, 17% of their mean size (0.16 eV without RPBE)", "signs": "agree"}, "desorption": {"about": "Whole, by detailed balance with an ideal gas, assuming that every collision sticks with no barrier, on 15 sites a nm². It may react sooner. The adsorbate's atoms vibrate harmonically on a rigid slab, with imaginary modes and those under 50 cm⁻¹ raised to that, which understates the entropy of what is loosely bound.", "°C": [200, 300, 400], "rev-vdW-DF2_zero_point_change_on_adsorbing_eV": 0.02, "free_energy_of_adsorption_at_10_Pa_eV": {"rev-vdW-DF2": [-3.39, -3.19, -2.99], "r²SCAN+rVV10": [-3.56, -3.36, -3.16], "optB88-vdW": [-3.45, -3.25, -3.05], "RPBE": [-3.01, -2.81, -2.61]}, "log10_rate_constant_per_s": {"rev-vdW-DF2": [-32.2, -24.1, -18.5], "r²SCAN+rVV10": [-34.0, -25.6, -19.8], "optB88-vdW": [-32.7, -24.6, -18.9], "RPBE": [-28.1, -20.8, -15.7], "range": [5.9, 4.8, 4.1], "range_without_RPBE": [1.8, 1.5, 1.3]}}, "in_rev-vdW-DF2": {"bonded": "Br to 2 Sc", "bonds_to_the_slab_Å": {"Br1–Sc(s)": [2.79, 2.79]}, "bader_charge_e": -0.74, "work_function_eV": {"clean": 2.93, "with_it": 3.47}, "d_band_centre_of_the_bonded_atoms_when_clean_eV": 1.38, "largest_move_of_a_slab_atom_Å": 0.2, "wavenumbers_cm-1": "57 58 129", "poses_and_their_eV_above_it_on_the_structures_mesh": [["Br to 2 Sc", 0.0], ["Br to 1 Sc", 0.16], ["Br to 2 Sc", 0.27]], "structure_Å": "Br1 0.00 0.00 2.36; Sc(s) 1.16 1.26 0.15; Sc(s) -1.16 -1.26 0.15"}, "run_times": ["a search for a fragment's poses with the learned potential PET-MAD (65 atoms): 41 s on 16 vCPUs (Intel Xeon).", "relaxations with a learned potential, and not DFT (65 atoms): 3 s on one shared H100.", "rev-vdW-DF2 relaxation of a slab, 4 runs (64 to 65 atoms): 28 to 66 s each on 16 vCPUs (AMD EPYC, Intel Xeon).", "rev-vdW-DF2 single point on a slab, with a search for lower electronic states, 3 runs (64 to 65 atoms): 38 to 219 s each on 16 vCPUs (AMD EPYC, Intel Xeon).", "r²SCAN+rVV10 single point on a slab, with a search for lower electronic states, 2 runs (64 to 65 atoms): 267 to 354 s each on 16 vCPUs (Intel Xeon).", "optB88-vdW single point on a slab, with a search for lower electronic states, 2 runs (64 to 65 atoms): 39 to 47 s each on 16 vCPUs (AMD EPYC).", "RPBE single point on a slab, with a search for lower electronic states, 2 runs (64 to 65 atoms): 28 to 60 s each on 16 vCPUs (AMD EPYC, Intel Xeon).", "rev-vdW-DF2 force constants of an adsorbate by finite differences in the DFT code (65 atoms): 49 s on 16 vCPUs (AMD EPYC)."]}